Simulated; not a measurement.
{"film": "amorphous In–Ga–Zn oxide (In:Ga:Zn = 10:1:1)", "defect": "none", "method": "Plane-wave PAW DFT in VASP 6.6.1, with the potentials In_d, Ga_d_GW, Zn, O and H, at 450 eV, in a periodic amorphous cell of about 72 metal atoms, made self-consistent at the one k-point (¼, ¼, ¼). Each run begins with a rough one in PBEsol, which in a charged cell gives a BRMIX warning, as it starts from neutral atoms. Every run is a single point at a structure that r²SCAN relaxed in our DFT code, in a cell that a learned potential had quenched. r²SCAN and LAK are meta-GGAs, and HSE06 is a screened hybrid. A shift is a core electron's binding energy, as XPS sees it, less its element's mean in the perfect cell. An initial-state shift has no hole, and is that of the depth of r²SCAN's 1s level, for the metals too. A shift with the hole comes from the cost in total energy of taking an electron from one atom's O 1s, In 3d, Ga 2p or Zn 2p shell and out of the cell, while the valence electrons relax, without spin, and the atoms and the other core electrons are held. That cost less the 1s level's depth is set against its mean over eight O, or two atoms of that metal, drawn at random from the perfect cell, and the difference is added to the initial-state shift. So a cell's drawn atoms of one element have the same mean shift in every method, and the methods' agreement on the metals is partly by construction. The crystals were relaxed in r²SCAN in VASP, and then run likewise. In, Ga and Zn count as bonded to O within 2.65, 2.35 and 2.5 Å, and to H within 2.45, 2.2 and 2.25, and H to O within 1.3.", "film's_making": "The film is modelled by 7 cubic, periodic and stoichiometric cells of 177 atoms, with no surface and no hydrogen of their own. A learned potential cooled each from a melt, at 30 K/ps from 1,900 to 700 K, at no pressure. Most compositions were cooled more slowly, but those like this one then tend to crystallise. 1 more of this film's cells was dropped for beginning to crystallise. r²SCAN relaxed the cells to zero pressure, though a cube keeps a shear stress of about 1 GPa, and aged them: it put a vacancy (neutral, and +2) or a proton at each O, or a hydride beside each metal atom, relaxed, undid that and relaxed again, and kept any form that was over 0.04 eV lower with no O–O or metal–metal bond. A wider search can still find lower ones. A sputtered or ALD film isn't made so, and its structure may differ.", "known_errors": "An initial-state shift can have the wrong sign beside a defect: in our first 450 or so defects, r²SCAN's hole added 0.4 to 1.0 eV at a hydroxyl, and took 0.3 to 1.0 eV from a metal with trapped electrons, 0.2 ± 0.1 from a hydride's metal and 0.1 ± 0.2 from an O beside a vacancy. Beside a charged defect that was alone, with no free carriers, the shifts would be roughly 0.2 eV higher for each positive charge and lower for each negative one, which can be 100% of them, and that isn't added. The few drawn atoms leave the zero of the shifts with a hole unsure by about 0.04 eV, or 8% of a shift of 0.5 eV. In five defects' cells, a cutoff of 600 eV or four k-points moved r²SCAN's shifts by at most 0.01 eV, or 2% of their mean size. Between gases, such shifts were within about 5% of those of PySCF with all electrons, though each metal had only two or three gases. No larger cell was tried, and no second code has repeated a film.", "lab_check": "Against hydroxyls' measured O 1s shifts in eight crystalline hydroxides and oxyhydroxides, r²SCAN's were 14% (0.16 eV) off on average, mostly too small, which passes our bar of 25%. LAK's and HSE06's were 12% off. In amorphous InGaZnO₄, ZnGa₂O₄ and ZnAl₂O₄, seven separations of O 1s from a metal's line, less the same in that metal's own oxide, were 92% (0.23 eV) off in r²SCAN, which misses that bar, though the sources themselves scatter by 0.1 to 0.3 eV. The shifts of metal–metal bonds in GaSe and InSe had the right sign and were 33% too small, but are too few for a test. No shift at a vacancy or a hydride was checked.", "series": "XPS shifts: perfect cells of amorphous In–Ga–Zn oxide (In:Ga:Zn = 10:1:1)", "cell": {"name": "cell 2", "atoms": "In60 Ga6 Zn6 O105", "side_Å": 13.31, "film's_density_g/cm³": 6.57}, "atoms": [{"line": "In 3d of atom 6", "neighbours": "O at 2.13, 2.13, 2.18, 2.22, 2.23 and 2.29 Å; nearest metal Ga at 3.10 Å", "initial-state_shift_in_r²SCAN_eV": 0.18, "shift_with_the_hole_eV": {"r²SCAN": 0.16, "LAK": 0.17, "HSE06": 0.15}}, {"line": "In 3d of atom 33", "neighbours": "O at 2.07, 2.07, 2.13, 2.17 and 2.20 Å; nearest metal In at 3.13 Å", "initial-state_shift_in_r²SCAN_eV": 0.23, "shift_with_the_hole_eV": {"r²SCAN": 0.25, "LAK": 0.24, "HSE06": 0.26}}, {"line": "Ga 2p of atom 61", "neighbours": "O at 1.89, 1.91, 1.95, 1.95 and 1.99 Å; nearest metal In at 2.98 Å", "initial-state_shift_in_r²SCAN_eV": 0.02, "shift_with_the_hole_eV": {"r²SCAN": -0.01, "LAK": 0.02, "HSE06": -0.02}}, {"line": "Ga 2p of atom 65", "neighbours": "O at 1.79, 1.85, 1.85 and 1.87 Å; nearest metal In at 3.07 Å", "initial-state_shift_in_r²SCAN_eV": -0.12, "shift_with_the_hole_eV": {"r²SCAN": -0.08, "LAK": -0.11, "HSE06": -0.08}}, {"line": "Zn 2p of atom 70", "neighbours": "O at 1.89, 1.93, 1.95 and 2.24 Å; nearest metal In at 2.99 Å", "initial-state_shift_in_r²SCAN_eV": 0.18, "shift_with_the_hole_eV": {"r²SCAN": 0.09, "LAK": 0.06, "HSE06": 0.09}}, {"line": "Zn 2p of atom 71", "neighbours": "O at 2.01, 2.04, 2.05, 2.17 and 2.18 Å; nearest metal In at 2.98 Å", "initial-state_shift_in_r²SCAN_eV": 0.1, "shift_with_the_hole_eV": {"r²SCAN": 0.19, "LAK": 0.22, "HSE06": 0.19}}, {"line": "O 1s of atom 84", "neighbours_(and_how_many_O_each_metal_has)": "In at 2.10 Å (5 O), In at 2.10 Å (5 O), In at 2.19 Å (6 O)", "initial-state_shift_in_r²SCAN_eV": -0.22, "shift_with_the_hole_eV": {"r²SCAN": -0.26, "LAK": -0.23, "HSE06": -0.26}}, {"line": "O 1s of atom 85", "neighbours_(and_how_many_O_each_metal_has)": "Zn at 1.97 Å (4 O), In at 2.09 Å (5 O), In at 2.20 Å (6 O), In at 2.20 Å (6 O)", "initial-state_shift_in_r²SCAN_eV": 0.57, "shift_with_the_hole_eV": {"r²SCAN": 0.63, "LAK": 0.62, "HSE06": 0.65}}, {"line": "O 1s of atom 87", "neighbours_(and_how_many_O_each_metal_has)": "In at 2.07 Å (5 O), In at 2.15 Å (6 O), In at 2.19 Å (6 O)", "initial-state_shift_in_r²SCAN_eV": -0.44, "shift_with_the_hole_eV": {"r²SCAN": -0.5, "LAK": -0.52, "HSE06": -0.51}}, {"line": "O 1s of atom 88", "neighbours_(and_how_many_O_each_metal_has)": "In at 2.08 Å (5 O), In at 2.11 Å (6 O), In at 2.16 Å (6 O)", "initial-state_shift_in_r²SCAN_eV": -0.67, "shift_with_the_hole_eV": {"r²SCAN": -0.65, "LAK": -0.66, "HSE06": -0.68}}, {"line": "O 1s of atom 99", "neighbours_(and_how_many_O_each_metal_has)": "In at 2.16 Å (5 O), In at 2.18 Å (5 O), In at 2.29 Å (6 O), In at 2.32 Å (7 O)", "initial-state_shift_in_r²SCAN_eV": 0.49, "shift_with_the_hole_eV": {"r²SCAN": 0.37, "LAK": 0.41, "HSE06": 0.39}}, {"line": "O 1s of atom 102", "neighbours_(and_how_many_O_each_metal_has)": "Ga at 1.92 Å (5 O), In at 2.12 Å (5 O), In at 2.22 Å (5 O), In at 2.43 Å (6 O)", "initial-state_shift_in_r²SCAN_eV": 0.16, "shift_with_the_hole_eV": {"r²SCAN": 0.26, "LAK": 0.27, "HSE06": 0.26}}, {"line": "O 1s of atom 171", "neighbours_(and_how_many_O_each_metal_has)": "In at 2.13 Å (5 O), In at 2.15 Å (6 O), In at 2.19 Å (5 O), Zn at 2.24 Å (4 O)", "initial-state_shift_in_r²SCAN_eV": 0.26, "shift_with_the_hole_eV": {"r²SCAN": 0.19, "LAK": 0.19, "HSE06": 0.22}}, {"line": "O 1s of atom 172", "neighbours_(and_how_many_O_each_metal_has)": "Zn at 1.99 Å (5 O), In at 2.00 Å (5 O), In at 2.05 Å (5 O)", "initial-state_shift_in_r²SCAN_eV": -0.29, "shift_with_the_hole_eV": {"r²SCAN": -0.18, "LAK": -0.22, "HSE06": -0.2}}], "initial-state_shifts_of_all_its_atoms_in_r²SCAN_eV": {"In": {"atoms": 60, "standard_deviation": 0.26, "least": -0.73, "most": 0.63, "mean_by_neighbours,_where_three_or_more_have_them": {"the 29 with 5 O": 0.08, "the 28 with 6 O": -0.13}}, "Ga": {"atoms": 6, "standard_deviation": 0.13, "least": -0.13, "most": 0.2, "mean_by_neighbours,_where_three_or_more_have_them": {"the 3 with 4 O": 0.07, "the 3 with 5 O": -0.07}}, "Zn": {"atoms": 6, "standard_deviation": 0.29, "least": -0.49, "most": 0.41, "mean_by_neighbours,_where_three_or_more_have_them": {"the 4 with 4 O": 0.1}}, "O": {"atoms": 105, "standard_deviation": 0.34, "least": -0.85, "most": 1.03, "mean_by_neighbours,_where_three_or_more_have_them": {"the 10 with In2Ga": 0.09, "the 5 with In2GaZn": 0.22, "the 23 with In3": -0.25, "the 10 with In3Ga": 0.14, "the 14 with In3Zn": 0.1, "the 38 with In4": 0.06}}}, "mean_binding_energy_of_O_1s_less_a_metal_line's,_less_the_same_in_its_crystalline_oxide_eV": {"In 3d, against In₂O₃": {"r²SCAN": -0.14, "LAK": -0.14, "HSE06": -0.17}, "Ga 2p, against β-Ga₂O₃": {"r²SCAN": -0.54, "LAK": -0.52, "HSE06": -0.54}, "Zn 2p, against ZnO": {"r²SCAN": -0.63, "LAK": -0.64, "HSE06": -0.58}}, "mean_seconds_for_one_hole_on_16_vCPUs,_with_the_last_two_starting_from_r²SCAN's_orbitals": {"the start in PBEsol": 290, "r²SCAN": 472, "LAK": 603, "HSE06": 3265}, "run_times": ["r²SCAN ground state, with core levels and field gradients, in VASP (177 atoms): 630 s on 16 vCPUs (Intel Xeon).", "single points with a core hole in r²SCAN, then LAK, then HSE06, in VASP, 14 runs (177 atoms): 3,812 to 9,427 s each on 16 vCPUs (AMD EPYC, Intel Xeon).", "LAK ground state, with core levels and field gradients, in VASP (177 atoms): 697 s on 16 vCPUs (Intel Xeon).", "HSE06 ground state, with core levels and field gradients, in VASP (177 atoms): 3,267 s on 16 vCPUs (AMD EPYC)."]}